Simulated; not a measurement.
{"formula": "C10H13BrO2", "space_group": "P2_1", "property": "spin–orbit splittings at the band edges", "method": {"name": "r²SCAN with spin–orbit coupling", "program": "dft", "known_error": "In our tests on 11 semiconductors with no atom heavier than tellurium, r²SCAN's split-off energies were typically 5% under the measured ones (in Carrier and Wei, arXiv:cond-mat/0403409), while its gaps are usually too narrow, and its spin splittings have had only one test against measurement (Sakano et al., arXiv:1205.3005)."}, "notes": ["The bands, and so the gap, were made self-consistent with spin–orbit coupling, with no atom moved.", "Coordinates of k are in the reciprocal axes of the conventional cell.", "The remaining notes are on the crystal's structure and ground state.", "In a crystal of molecules, the gap in r²SCAN+rVV10 was typically 35 to 45% narrower than by G₀W₀ in our tests."], "values": {"r²SCAN_gap_without_the_coupling_eV": 3.18, "r²SCAN_gap_with_the_coupling_eV": 3.18, "valence_top_at": "near k = (0.5, 0, −0.17)", "conduction_bottom_at": "zone-boundary point k = (0, 0, 0.5)", "valence_spin_splitting_meV": 8, "valence_spin_splitting_coefficient_α_eV_Å": 0.05, "conduction_spin_splitting_meV": 0, "conduction_spin_splitting_coefficient_α_eV_Å": "under 0.05"}, "structure": {"cell": {"a": 6.093, "b": 7.864, "c": 9.771, "beta": 92.62}, "sites": [["C", "2a", -0.002, 0, 0.2853], ["C", "2a", 0.0226, 0.3175, 0.3366], ["C", "2a", 0.0741, 0.0523, 0.0597], ["C", "2a", 0.1201, 0.5031, 0.8567], ["C", "2a", 0.1394, 0.1647, 0.28], ["C", "2a", 0.1308, 0.8347, 0.2948], ["C", "2a", 0.2401, 0.91, 0.0616], ["C", "2a", 0.2615, 0.8073, 0.1719], ["C", "2a", 0.3745, 0.1527, 0.3397], ["C", "2a", 0.3913, 0.8922, 0.9521], ["H", "2a", 0.0147, 0.3084, 0.4475], ["H", "2a", 0.0336, 0.0942, 0.9553], ["H", "2a", 0.0182, 0.7268, 0.3067], ["H", "2a", 0.1136, 0.5075, 0.6305], ["H", "2a", 0.1123, 0.4331, 0.3121], ["H", "2a", 0.1437, 0.828, 0.708], ["H", "2a", 0.1925, 0.3805, 0.8857], ["H", "2a", 0.2467, 0.6012, 0.8652], ["H", "2a", 0.2414, 0.8302, 0.3863], ["H", "2a", 0.3811, 0.7044, 0.1737], ["H", "2a", 0.4595, 0.2727, 0.3248], ["H", "2a", 0.4652, 0.0481, 0.2966], ["H", "2a", 0.508, 0.7846, 0.9622], ["O", "2a", 0.1649, 0.1964, 0.1338], ["O", "2a", 0.3984, -0.0106, 0.8544], ["Br", "2a", 0.3894, 0.1127, 0.539]], "relaxed_in": "r²SCAN+rVV10", "starting_structure": "a measured one from the Crystallography Open Database"}, "ground_state": {"method": "r²SCAN+rVV10", "program": "dft", "energy_above_hull_meV_per_atom": 193, "magnetic_order": "none"}, "notes_on_the_results": {"notes": ["Without the coupling, neither edge is a threefold level that lies clear of the other bands, so no split-off energy is given.", "Spins at the valence edge: the band's two branches lie 7.8 meV apart. The edge lies 0.107 Å⁻¹ from the zone-boundary point k = (0.5, 0, 0), where time reversal makes them meet, and under 1 meV higher than the band there. Near that point they part by 2αk, with a linear coefficient α of 0.05 eV Å roughly along [1 0 −1] and next to nothing across it. The spins keep mostly to one axis, along [1 0 −3]. Their component along it makes up 98% of their squared length, with each direction of k weighted by its splitting squared. Rashba's pattern makes up 3% of the spins' squared length, with the same weights.", "Spins at the conduction edge: the band's two branches lie within 1 meV of each other. Near the zone-boundary point k = (0, 0, 0.5) they have no splitting that is linear in k, or one with a coefficient under 0.05 eV Å. The fit gives about 0.011, which is too small to be resolved here.", "The remaining notes are on the crystal's structure and ground state.", "Its volume ends 8% smaller than in the measured structure from which it began. The calculation leaves out thermal and zero-point expansion."]}, "run_times": {"this_property": ["r²SCAN single point, 2 runs (52 atoms): 11 s (24 k-points) and 18 s (90 k-points) on 16 vCPUs (Intel Xeon).", "r²SCAN single point with band energies, 2 runs (52 atoms, 24 k-points): 17 s (bands at 46 k-points) and 41 s (bands at 74 k-points) on 16 vCPUs (Intel Xeon).", "r²SCAN+SOC single point with band energies (52 atoms, 24 k-points, with a search for the band edges over many further k-points): 2.2 min on 16 vCPUs (Intel Xeon).", "Together these used 59 vCPU-minutes."]}}